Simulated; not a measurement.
{"formula": "EuTiO3", "space_group": "Pm-3m", "property": "Bader charges", "method": {"name": "r²SCAN, with Bader's analysis of the density", "program": "our DFT code", "known_error": "In our tests on over 100 crystals, our DFT code's and VASP's mean charges of an element differed by 0.01 e in the median, and by about 0.3 e at most, in perchlorates, where our DFT code's match a calculation with all the electrons."}, "notes": ["A Bader charge is not an oxidation state: in a salt it's usually smaller, and in an alloy it also counts how the atoms share the space.", "Our own script averages the atoms' charges, and gives any maximum of the density on a bond between two like atoms of a non-metal or metalloid to those atoms.", "Electrons between the atoms, as in an electride, count as an atom's unless the density has a maximum there.", "The remaining notes are on the crystal's structure and ground state.", "A real form can lie above another if it is made at high pressure or temperature. DFT can also misrank two forms, as r²SCAN puts rutile above anatase, and hcp Co above bcc.", "r²SCAN can make the volume of a compound of divalent Eu 5% too small.", "r²SCAN can choose the wrong magnetic order in a metal."], "caution": "The crystal's structure or ground state is in some doubt; see the notes after the results.", "structure": {"cell": {"a": 3.899}, "sites": [["Eu", "1a", 0, 0, 0], ["Ti", "1b", 0.5, 0.5, 0.5], ["O", "3c", 0, 0.5, 0.5]], "relaxed_in": "r²SCAN", "starting_structure": "a measured one from the Crystallography Open Database"}, "values": {"mean_charges_e": {"Eu": 1.73, "Ti": 2.28, "O": -1.34}, "mean_basin_volumes_Å3": {"Eu": 16.6, "Ti": 6.7, "O": 12.0}}, "ground_state": {"method": "r²SCAN", "program": "our DFT code", "energy_above_hull_meV_per_atom": 15, "magnetic_order": "antiferromagnetic", "kind_of_order_is_decided_in_this_method": false}, "notes_on_the_results": {"notes": ["The remaining notes are on the crystal's structure and ground state.", "The crystal lies 15 meV per atom above another structure of this formula, one built by analogy with a form of CaTiO₃, in space group Pnma.", "The magnetic order is undecided, since the lowest states are too close to rank with confidence.", "r²SCAN puts europium's filled 4f states too high, which often closes a gap. In that functional the crystal's electrons nearly fill whole bands, so the real one may well be a semiconductor."]}, "run_times": {"this_property": ["Our DFT code, r²SCAN single point with Bader charges (10 atoms, 9×9×9 k-mesh, spin-polarised): 32 s on 4 vCPUs (AMD EPYC)."]}}